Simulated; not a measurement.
{"formula": "HgSb4S8", "space_group": "C2/m", "property": "the electronic and static permittivities, Born charges and optical vibrations at Γ", "method": {"name": "the dielectric response, starting from the crystal as relaxed in revPBE+D3", "program": "our DFT code", "run_in": "revPBE+D3", "as_run": ["Our DFT code calculated the response to a field and the vibrations at Γ by perturbation theory in revPBE+D3, for the relaxed crystal."], "by_quantity": ["birefringence: revPBE+D3, of the electrons alone, at long wavelengths; in size", "refractive index: revPBE+D3, of the electrons alone, at long wavelengths"], "in_general": "Perturbation theory gives the electronic permittivity and, except in most magnets, the Born charges. Where it can't take the ground state's functional, another stands in. Harmonic vibrations give the ions' part. Against measurements, r²SCAN's electronic permittivity was typically 5% off (HSE06's 2%), at worst 31% high or 66% low, and the top frequency 3%. Across 120 crystals, r²SCAN's static permittivity was typically 4% off below 20, and 21% above. Our DFT code gives the electrons' response and force constants. A repeat uses VASP. Our own scripts take slopes where runs give only forces or Berry phases, impose symmetry and sum rules, find the modes, and apply Gonze and Lee's formulas.", "caveats": ["In our tests r²SCAN's ε∞ was 7% above measurement in GaAs, but 29% in Cu₂O, whose band edge has d states."]}, "notes": ["Our DFT code calculated the response to a field and the vibrations at Γ by perturbation theory in revPBE+D3, for the relaxed crystal."], "caution": "Some of these results are doubtful; see the notes after them.", "values": {"electronic_permittivity": 13.63, "static_permittivity": 70.1, "refractive_index": 3.692, "birefringence": 0.538, "lowest_optical_vibration_at_Γ_in_cm⁻¹": 35, "highest_vibration_at_Γ_without_the_longitudinal_shift_in_cm⁻¹": 472, "highest_vibration_at_Γ_with_the_longitudinal_shift_in_cm⁻¹": 472}, "structure": {"cell": {"a": 15.048, "b": 3.861, "c": 11.16, "beta": 116.02}, "sites": [["Hg", "2a", 0, 0, 0], ["Sb", "4i", 0.3334, 0, 0.1606], ["Sb", "4i", 0.3732, 0, 0.5832], ["S", "4i", 0.0255, 0, 0.8062], ["S", "4i", 0.0765, 0, 0.5553], ["S", "4i", 0.2253, 0, 0.3575], ["S", "4i", 0.3067, 0, 0.9207]], "relaxed_in": "revPBE+D3", "starting_structure": "a measured one from the Crystallography Open Database"}, "notes_on_the_results": {"notes": ["Electronic permittivity ε∞, with the ions held: 15.48 along b, and from 11.54 to 13.87 in the plane of a and c, with a mean of 13.63. Well below the gap and above the vibrations, the mean gives a refractive index of 3.692, and the birefringence is 0.538. Light that passes straight through the layers has indices of 3.710 and 3.935, which differ by 0.225. In revPBE+D3, whose gaps are usually too narrow, the least direct gap is only 1.16 eV, so the index and the figures that follow from it may be too large. In our tests r²SCAN's ε∞ was 7% above measurement in GaAs, but 29% in Cu₂O, whose band edge has d states.", "Born charges in e, as means over directions, with their range over an element's sites: Hg +1.71, Sb +5.08 to +5.30, S −3.13 to −2.17.", "Static permittivity, with the ions free and the cell held: 163 along b, and from 19.3 to 28.0 in the plane of a and c, with a mean of 70.1. For a field straight across the layers it is 20.6. Of the 56.5 that the ions add to the mean, 32.8 comes from the vibration at 86 cm⁻¹ (kinetic energy 75% S and 20% Sb) and 13.4 from that at 35 cm⁻¹ (53% Sb and 42% Hg). The polar vibrations' mean frequency, weighted by what each adds and taken over inverse squares, is 58 cm⁻¹.", "Optical vibrations at Γ, without the longitudinal shift, run from 35 to 472 cm⁻¹, and number 36. The lowest one's kinetic energy is 53% Sb and 42% Hg, and the highest one's 100% S. With the field that a long polar wave brings, the polar vibrations reach 368 cm⁻¹ at most, so the highest frequency is still the 472 of one that isn't polar."], "on_the_method": {"caveats": ["In revPBE+D3, whose gaps are usually too narrow, the least direct gap is only 1.16 eV, so the index and the figures that follow from it may be too large."]}}, "run_times": {"this_calculation": ["Our DFT code, revPBE+D3 DFPT Γ-point phonons, permittivity and Born charges with their ground state (13 atoms, 96 k-points, further k-points of its own for the field's response): 50 s on 16 vCPUs (AMD EPYC).", "Our DFT code, revPBE+D3 DFPT Γ-point phonons with their ground state (13 atoms, 400 k-points): 2.4 min on 16 vCPUs (Intel Xeon).", "Together these used 51 vCPU-minutes."]}}